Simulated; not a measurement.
{"formula": "C18H15CrNO3", "space_group": "P-1", "property": "effective masses", "method": {"name": "r²SCAN+rVV10 without spin–orbit coupling or phonons, as the bare bands' conductivity masses, averaged over each edge's carriers at 300 K", "program": "The DFT code and BoltzTraP2 26.3.1"}, "notes": ["A carrier's mass is the harmonic mean over directions.", "The distance to the next band is the least at one k-point, among the states within 0.1 eV of the edge.", "A density-of-states mass gives the effective density of states at 300 K, and can lie under the conductivity mass where a band isn't parabolic.", "Values are capped at 50 mₑ. A heavier mass is only rough, and the interpolation's noise can make it far too light.", "Coordinates of k are in the reciprocal axes of the conventional cell.", "The remaining notes are on the crystal's structure and ground state.", "In a crystal of molecules, the gap in r²SCAN+rVV10 was typically 35 to 45% narrower than by G₀W₀ in our tests."], "values": {"electron_mass_mₑ": 7.1, "electron_masses_by_direction_mₑ": {"at 11° from c": 3.6, "at 8° from b": 8.3, "at 2° from the normal to the bc plane": 42}, "electron_density_of_states_mass_mₑ": 6.2, "effective_density_of_conduction_states_at_300_K_per_cm3": 3.9e+20, "conduction_bottom_at": "zone-boundary point k = (−0.5, 0.5, 0.5)", "distance_to_the_next_conduction_band_eV": 0.03, "hole_mass_mₑ": "over 50", "hole_masses_by_direction_mₑ": {"at 9° from [101]": 29, "at 10° from [10−1]": "over 50", "normal to the ac plane": "over 50"}, "hole_density_of_states_mass_mₑ": 16, "effective_density_of_valence_states_at_300_K_per_cm3": 1.7e+21, "valence_top_at": "zone-boundary point k = (0.5, 0, −0.5)", "distance_to_the_next_valence_band_eV": 0.0}, "structure": {"cell": {"a": 7.853, "b": 10.054, "c": 10.762, "alpha": 92.39, "beta": 110.73, "gamma": 107.06}, "sites": [["N", "2i", 0.0404, 0.3791, 0.2054], ["H", "2i", 0.0699, 0.9368, 0.4097], ["H", "2i", 0.0721, 0.1541, 1.0163], ["H", "2i", 0.1019, 0.6754, 0.0205], ["H", "2i", 0.0969, 0.0255, 0.8231], ["H", "2i", 0.117, 0.8557, 0.6132], ["H", "2i", 0.1569, 0.3247, 0.576], ["H", "2i", 0.1826, 0.8096, 0.8476], ["H", "2i", 0.2481, 0.7647, 0.449], ["H", "2i", 0.2201, 0.5085, 0.0619], ["H", "2i", 0.2597, 0.559, 0.7944], ["H", "2i", 0.2844, 0.3914, 0.8501], ["H", "2i", 0.35, 0.5381, 0.519], ["H", "2i", 0.4333, 0.6547, 0.3543], ["H", "2i", 0.4261, 0.6616, 0.1187], ["H", "2i", 0.4201, 0.3746, 0.2122], ["Cr", "2i", 0.292, 0.9383, 0.2351], ["C", "2i", 0.0058, 0.1729, 0.9147], ["C", "2i", 0.0201, 0.1004, 0.8066], ["C", "2i", 0.0285, 0.7603, 0.6321], ["C", "2i", 0.0636, 0.7353, 0.7633], ["C", "2i", 0.0733, 0.8768, 0.3253], ["C", "2i", 0.0955, 0.7295, 0.1069], ["C", "2i", 0.1221, 0.3393, 0.4718], ["C", "2i", 0.1744, 0.7801, 0.3476], ["C", "2i", 0.1859, 0.4744, 0.3056], ["C", "2i", 0.1878, 0.7059, 0.238], ["C", "2i", 0.2308, 0.4587, 0.4404], ["C", "2i", 0.3004, 0.6036, 0.2661], ["C", "2i", 0.359, 0.0306, 0.1084], ["C", "2i", 0.3459, 0.4902, 0.82], ["C", "2i", 0.3534, 0.5651, 0.1482], ["C", "2i", 0.3786, 0.1107, 0.3365], ["C", "2i", 0.468, 0.075, 0.6944], ["C", "2i", 0.4789, 0.4748, 0.1829], ["O", "2i", 0.3164, 0.0875, 0.6493], ["O", "2i", 0.4058, 0.0954, 0.0324], ["O", "2i", 0.434, 0.2221, 0.4]], "relaxed_in": "r²SCAN+rVV10", "starting_structure": "a measured one from the Crystallography Open Database"}, "ground_state": {"method": "r²SCAN+rVV10", "program": "dft", "energy_above_hull_meV_per_atom": 273, "magnetic_order": "none"}, "notes_on_the_results": {"notes": ["The valence band comes within 0.02 eV of its top at the zone-boundary point k = (−0.5, 0.5, 0.5) too.", "Holes, whose edge lies at the zone-boundary point k = (0.5, 0, −0.5): 28.6 mₑ at 9° from [101], 83 at 10° from [10−1] and 1100 normal to the ac plane, with a harmonic mean of 63. Their band comes within 0.02 eV of that edge at the zone-boundary point k = (−0.5, 0.5, 0.5), where the gap counts as direct. Their density-of-states mass, with all bands and valleys, is 16.4 mₑ. At the edge's own wavevector, the next band lies 0.06 eV lower. Among the states within 0.1 eV of the edge, that vertical distance falls to zero.", "The remaining notes are on the crystal's structure and ground state.", "Its volume ends 5% smaller than in the measured structure from which it began. The calculation leaves out thermal and zero-point expansion."], "on_the_method": {"known_error": "We have no test on crystals of molecules or on bands as narrow as its electrons' and holes', whose masses depend strongly on the functional, and whose real carriers often hop as small polarons."}}, "run_times": {"this_property": ["r²SCAN+rVV10 single point with band energies, 4 runs (76 atoms, 18 k-points): from 55 s (bands at 46 k-points) to 2.5 min (bands at 320 k-points) on 16 vCPUs, summing to 6.6 min.", "BoltzTraP2, band interpolation and Boltzmann transport (76 atoms, 11 bands, 306 irreducible k-points): 6 s on 4 vCPUs (AMD EPYC).", "Together these used 1.8 vCPU-hours."]}}